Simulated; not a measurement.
{"formula": "CsGdMo2O8", "space_group": "P2/c", "property": "infrared spectrum", "method": {"name": "r²SCAN, from the harmonic vibrations at Γ and the Born charges, with those charges from Berry phases, and with the electronic permittivity in HSE06", "program": "dft", "known_error": "In our tests of r²SCAN on 200 measured infrared and Raman lines of 41 crystals, half of the frequencies were within 1.6% and nine in ten within 7%, soft ones worst, but no intensity was compared with a measurement; none of those tests was on a magnet."}, "notes": ["In our tests HSE06's electronic permittivity was 5% below the measured one in MnO, and 7 to 25% below PBEsol+U's in four oxides.", "By symmetry, the optical modes are 17Ag + 19Bg, seen in Raman spectra alone; and 16Au + 17Bu, seen in infrared spectra alone.", "Only a few kinds of bond are examined in naming a mode's motion, so it may also stretch others.", "The lines are at their harmonic, transverse frequencies. Stability away from Γ wasn't calculated. Intensities are areas, averaged over directions and for a mole of the formula as it's written. A relative one has the largest as 100, and is null where symmetry forbids the line. Brackets give the direction of the field that is absorbed. Only the main shares of the kinetic energy are given.", "The remaining notes are on the crystal's structure and ground state.", "In a wide-gap oxide of Ti, V, Nb, Ta, Mo or W, the gap in r²SCAN is typically 0 to 15% below the measured edge of absorption, by our tests.", "r²SCAN can choose the wrong magnetic order, or give one to a crystal that really has none."], "caution": "The crystal's structure or ground state is in some doubt; see the notes after the results.", "structure": {"cell": {"a": 9.663, "b": 5.067, "c": 8.094, "beta": 92.84}, "sites": [["Cs", "2e", 0, 0.0563, 0.25], ["Gd", "2f", 0.5, 0.9986, 0.25], ["Mo", "4g", 0.3044, 0.4792, 0.4881], ["O", "4g", 0.1409, 0.3851, 0.9762], ["O", "4g", 0.3134, 0.2656, 0.6625], ["O", "4g", 0.3138, 0.2624, 0.3162], ["O", "4g", 0.4324, 0.2528, 0.9961]], "relaxed_in": "r²SCAN", "starting_structure": "a calculated one from the Materials Project"}, "values": {"infrared_active_lines": 33, "strongest_line_cm-1": 762, "its_intensity_km_per_mol": 2412, "total_intensity_km_per_mol": 8528, "highest_polar_longitudinal_frequency_cm-1": 966, "lines": [{"frequency_cm-1": 35, "symmetry": "Ag", "relative_intensity": null, "raman_active": true, "kinetic_energy": "Cs 96%"}, {"frequency_cm-1": 43, "symmetry": "Bg", "relative_intensity": null, "raman_active": true, "kinetic_energy": "Cs 46%, Mo 27%, O 16%"}, {"frequency_cm-1": 48, "symmetry": "Au (∥ b)", "relative_intensity": 0, "raman_active": false, "kinetic_energy": "Cs 78%"}, {"frequency_cm-1": 50, "symmetry": "Bu (⊥ b)", "relative_intensity": 0, "raman_active": false, "kinetic_energy": "Cs 77%"}, {"frequency_cm-1": 57, "symmetry": "Bg", "relative_intensity": null, "raman_active": true, "kinetic_energy": "Cs 54%, Mo 19%, Gd 15%"}, {"frequency_cm-1": 66, "symmetry": "Bu (⊥ b)", "relative_intensity": 2, "raman_active": false, "kinetic_energy": "Cs 74%"}, {"frequency_cm-1": 68, "symmetry": "Bg", "relative_intensity": null, "raman_active": true, "kinetic_energy": "Cs 86%"}, {"frequency_cm-1": 81, "symmetry": "Ag", "relative_intensity": null, "raman_active": true, "kinetic_energy": "Gd 39%, Mo 34%, O 24%"}, {"frequency_cm-1": 88, "symmetry": "Ag", "relative_intensity": null, "raman_active": true, "kinetic_energy": "O 91%"}, {"frequency_cm-1": 95, "symmetry": "Bu (⊥ b)", "relative_intensity": 4, "raman_active": false, "kinetic_energy": "O 92%", "motion": "turns MoO₄ groups"}, {"frequency_cm-1": 98, "symmetry": "Bg", "relative_intensity": null, "raman_active": true, "kinetic_energy": "Mo 55%, O 26%", "motion": "shifts MoO₄ groups"}, {"frequency_cm-1": 99, "symmetry": "Au (∥ b)", "relative_intensity": 0, "raman_active": false, "kinetic_energy": "Mo 70%, O 29%", "motion": "shifts MoO₄ groups"}, {"frequency_cm-1": 104, "symmetry": "Au (∥ b)", "relative_intensity": 1, "raman_active": false, "kinetic_energy": "Mo 54%, O 35%", "motion": "shifts MoO₄ groups"}, {"frequency_cm-1": 118, "symmetry": "Ag", "relative_intensity": null, "raman_active": true, "kinetic_energy": "Mo 69%, O 31%", "motion": "shifts MoO₄ groups"}, {"frequency_cm-1": 124, "symmetry": "Bg", "relative_intensity": null, "raman_active": true, "kinetic_energy": "Gd 46%, O 28%, Mo 25%"}, {"frequency_cm-1": 127, "symmetry": "Bu (⊥ b)", "relative_intensity": 2, "raman_active": false, "kinetic_energy": "Mo 40%, O 31%, Gd 28%", "motion": "shifts MoO₄ groups"}, {"frequency_cm-1": 127, "symmetry": "Bu (⊥ b)", "relative_intensity": 5, "raman_active": false, "kinetic_energy": "Gd 47%, Mo 31%, O 21%"}, {"frequency_cm-1": 128, "symmetry": "Bg", "relative_intensity": null, "raman_active": true, "kinetic_energy": "Gd 59%, O 21%, Mo 19%"}, {"frequency_cm-1": 135, "symmetry": "Bg", "relative_intensity": null, "raman_active": true, "kinetic_energy": "O 59%, Mo 23%, Gd 18%"}, {"frequency_cm-1": 136, "symmetry": "Ag", "relative_intensity": null, "raman_active": true, "kinetic_energy": "Gd 53%, Mo 23%, O 23%"}, {"frequency_cm-1": 155, "symmetry": "Ag", "relative_intensity": null, "raman_active": true, "kinetic_energy": "Mo 52%, O 48%", "motion": "shifts MoO₄ groups"}, {"frequency_cm-1": 160, "symmetry": "Au (∥ b)", "relative_intensity": 9, "raman_active": false, "kinetic_energy": "Gd 40%, Mo 35%, O 25%"}, {"frequency_cm-1": 163, "symmetry": "Au (∥ b)", "relative_intensity": 5, "raman_active": false, "kinetic_energy": "O 87%", "motion": "turns MoO₄ groups"}, {"frequency_cm-1": 167, "symmetry": "Bu (⊥ b)", "relative_intensity": 0, "raman_active": false, "kinetic_energy": "Mo 40%, Gd 34%, O 25%"}, {"frequency_cm-1": 171, "symmetry": "Au (∥ b)", "relative_intensity": 0, "raman_active": false, "kinetic_energy": "O 99%", "motion": "turns MoO₄ groups"}, {"frequency_cm-1": 179, "symmetry": "Bu (⊥ b)", "relative_intensity": 0, "raman_active": false, "kinetic_energy": "O 82%", "motion": "turns MoO₄ groups"}, {"frequency_cm-1": 200, "symmetry": "Bg", "relative_intensity": null, "raman_active": true, "kinetic_energy": "O 57%, Gd 24%, Mo 18%"}, {"frequency_cm-1": 212, "symmetry": "Bg", "relative_intensity": null, "raman_active": true, "kinetic_energy": "O 86%", "motion": "turns MoO₄ groups"}, {"frequency_cm-1": 218, "symmetry": "Bu (⊥ b)", "relative_intensity": 0, "raman_active": false, "kinetic_energy": "O 99%", "motion": "turns MoO₄ groups"}, {"frequency_cm-1": 220, "symmetry": "Ag", "relative_intensity": null, "raman_active": true, "kinetic_energy": "O 81%, Mo 19%", "motion": "turns MoO₄ groups"}, {"frequency_cm-1": 240, "symmetry": "Ag", "relative_intensity": null, "raman_active": true, "kinetic_energy": "O 89%", "motion": "turns MoO₄ groups"}, {"frequency_cm-1": 251, "symmetry": "Au (∥ b)", "relative_intensity": 5, "raman_active": false, "kinetic_energy": "O 90%", "motion": "bends MoO₄ groups"}, {"frequency_cm-1": 258, "symmetry": "Au (∥ b)", "relative_intensity": 0, "raman_active": false, "kinetic_energy": "O 100%", "motion": "turns MoO₄ groups"}, {"frequency_cm-1": 261, "symmetry": "Bg", "relative_intensity": null, "raman_active": true, "kinetic_energy": "O 95%", "motion": "turns MoO₄ groups"}, {"frequency_cm-1": 298, "symmetry": "Au (∥ b)", "relative_intensity": 0, "raman_active": false, "kinetic_energy": "O 92%", "motion": "bends MoO₄ groups"}, {"frequency_cm-1": 313, "symmetry": "Bu (⊥ b)", "relative_intensity": 4, "raman_active": false, "kinetic_energy": "O 84%", "motion": "bends MoO₄ groups"}, {"frequency_cm-1": 314, "symmetry": "Bg", "relative_intensity": null, "raman_active": true, "kinetic_energy": "O 81%, Mo 18%", "motion": "bends MoO₄ groups"}, {"frequency_cm-1": 323, "symmetry": "Ag", "relative_intensity": null, "raman_active": true, "kinetic_energy": "O 99%", "motion": "bends MoO₄ groups"}, {"frequency_cm-1": 345, "symmetry": "Bg", "relative_intensity": null, "raman_active": true, "kinetic_energy": "O 99%", "motion": "bends MoO₄ groups"}, {"frequency_cm-1": 351, "symmetry": "Bu (⊥ b)", "relative_intensity": 10, "raman_active": false, "kinetic_energy": "O 83%, Mo 17%", "motion": "bends MoO₄ groups"}, {"frequency_cm-1": 352, "symmetry": "Bg", "relative_intensity": null, "raman_active": true, "kinetic_energy": "O 92%", "motion": "bends MoO₄ groups"}, {"frequency_cm-1": 356, "symmetry": "Ag", "relative_intensity": null, "raman_active": true, "kinetic_energy": "O 86%", "motion": "bends MoO₄ groups"}, {"frequency_cm-1": 361, "symmetry": "Ag", "relative_intensity": null, "raman_active": true, "kinetic_energy": "O 91%", "motion": "bends MoO₄ groups"}, {"frequency_cm-1": 370, "symmetry": "Bu (⊥ b)", "relative_intensity": 8, "raman_active": false, "kinetic_energy": "O 98%", "motion": "bends MoO₄ groups"}, {"frequency_cm-1": 373, "symmetry": "Bu (⊥ b)", "relative_intensity": 2, "raman_active": false, "kinetic_energy": "O 88%", "motion": "bends MoO₄ groups"}, {"frequency_cm-1": 374, "symmetry": "Au (∥ b)", "relative_intensity": 0, "raman_active": false, "kinetic_energy": "O 96%", "motion": "bends MoO₄ groups"}, {"frequency_cm-1": 390, "symmetry": "Ag", "relative_intensity": null, "raman_active": true, "kinetic_energy": "O 94%", "motion": "bends MoO₄ groups"}, {"frequency_cm-1": 391, "symmetry": "Bg", "relative_intensity": null, "raman_active": true, "kinetic_energy": "O 96%", "motion": "bends MoO₄ groups"}, {"frequency_cm-1": 395, "symmetry": "Au (∥ b)", "relative_intensity": 2, "raman_active": false, "kinetic_energy": "O 91%", "motion": "bends MoO₄ groups"}, {"frequency_cm-1": 402, "symmetry": "Bg", "relative_intensity": null, "raman_active": true, "kinetic_energy": "O 94%", "motion": "bends MoO₄ groups"}, {"frequency_cm-1": 417, "symmetry": "Ag", "relative_intensity": null, "raman_active": true, "kinetic_energy": "O 97%", "motion": "bends MoO₄ groups"}, {"frequency_cm-1": 433, "symmetry": "Bu (⊥ b)", "relative_intensity": 5, "raman_active": false, "kinetic_energy": "O 94%", "motion": "bends MoO₄ groups"}, {"frequency_cm-1": 448, "symmetry": "Au (∥ b)", "relative_intensity": 0, "raman_active": false, "kinetic_energy": "O 95%", "motion": "bends MoO₄ groups"}, {"frequency_cm-1": 705, "symmetry": "Au (∥ b)", "relative_intensity": 66, "raman_active": false, "kinetic_energy": "O 76%, Mo 23%", "motion": "stretches Mo–O antisymmetrically"}, {"frequency_cm-1": 725, "symmetry": "Bu (⊥ b)", "relative_intensity": 24, "raman_active": false, "kinetic_energy": "O 79%, Mo 20%", "motion": "stretches Mo–O antisymmetrically"}, {"frequency_cm-1": 726, "symmetry": "Bg", "relative_intensity": null, "raman_active": true, "kinetic_energy": "O 81%, Mo 19%", "motion": "stretches Mo–O antisymmetrically"}, {"frequency_cm-1": 738, "symmetry": "Ag", "relative_intensity": null, "raman_active": true, "kinetic_energy": "O 83%, Mo 17%", "motion": "stretches Mo–O antisymmetrically"}, {"frequency_cm-1": 755, "symmetry": "Ag", "relative_intensity": null, "raman_active": true, "kinetic_energy": "O 82%, Mo 18%", "motion": "stretches Mo–O antisymmetrically"}, {"frequency_cm-1": 762, "symmetry": "Bu (⊥ b)", "relative_intensity": 100, "raman_active": false, "kinetic_energy": "O 83%, Mo 17%", "motion": "stretches Mo–O antisymmetrically"}, {"frequency_cm-1": 819, "symmetry": "Bg", "relative_intensity": null, "raman_active": true, "kinetic_energy": "O 77%, Mo 23%", "motion": "stretches Mo–O antisymmetrically"}, {"frequency_cm-1": 831, "symmetry": "Bu (⊥ b)", "relative_intensity": 36, "raman_active": false, "kinetic_energy": "O 87%", "motion": "stretches Mo–O"}, {"frequency_cm-1": 851, "symmetry": "Au (∥ b)", "relative_intensity": 41, "raman_active": false, "kinetic_energy": "O 85%, Mo 15%", "motion": "stretches Mo–O"}, {"frequency_cm-1": 867, "symmetry": "Bg", "relative_intensity": null, "raman_active": true, "kinetic_energy": "O 87%", "motion": "stretches Mo–O"}, {"frequency_cm-1": 874, "symmetry": "Au (∥ b)", "relative_intensity": 0, "raman_active": false, "kinetic_energy": "O 80%, Mo 20%", "motion": "stretches Mo–O antisymmetrically"}, {"frequency_cm-1": 875, "symmetry": "Ag", "relative_intensity": null, "raman_active": true, "kinetic_energy": "O 94%", "motion": "stretches Mo–O"}, {"frequency_cm-1": 931, "symmetry": "Au (∥ b)", "relative_intensity": 1, "raman_active": false, "kinetic_energy": "O 93%", "motion": "stretches Mo–O"}, {"frequency_cm-1": 931, "symmetry": "Bu (⊥ b)", "relative_intensity": 20, "raman_active": false, "kinetic_energy": "O 93%", "motion": "stretches Mo–O"}, {"frequency_cm-1": 949, "symmetry": "Bg", "relative_intensity": null, "raman_active": true, "kinetic_energy": "O 90%", "motion": "stretches Mo–O"}, {"frequency_cm-1": 969, "symmetry": "Ag", "relative_intensity": null, "raman_active": true, "kinetic_energy": "O 86%", "motion": "stretches Mo–O"}]}, "ground_state": {"method": "r²SCAN", "program": "dft", "energy_above_hull_meV_per_atom": 0, "magnetic_order": "antiferromagnetic", "kind_of_order_is_decided_in_this_method": false}, "notes_on_the_results": {"notes": ["The Born charges, as means over directions and each element's atoms, are 1.50 for Cs, 4.26 for Gd, 4.41 for Mo and −1.82 for O. A line's dipole needn't follow from the mean Born charges, since their principal values run from 1.19 to 1.88 for Cs, from 3.29 to 5.25 for Gd and from −3.66 to −0.63 for O.", "The remaining notes are on the crystal's structure and ground state.", "Learned potentials relaxed some other structures of this formula and put them higher, and DFT didn't calculate them, so one may still be lower.", "The magnetic order is undecided, since the lowest states are too close to rank with confidence."]}, "run_times": {"this_property": ["r²SCAN finite-difference Γ-point phonons with their ground state (24 atoms, 24 k-points, spin-polarised): 13 min on 16 vCPUs (AMD EPYC).", "r²SCAN single point with Berry-phase polarisation, 37 runs (24 atoms, 45 k-points, spin-polarised): 20 to 42 s each on 16 vCPUs, summing to 19 min.", "HSE06 single point (24 atoms, 8 k-points, spin-polarised): 46 s on 16 vCPUs (AMD EPYC).", "HSE06 DFPT permittivity and Born charges with their ground state (24 atoms, 8 k-points, further k-points of its own for the field's response, spin-polarised): 5.0 min on 32 vCPUs (AMD EPYC).", "Together these used 11 vCPU-hours."]}}